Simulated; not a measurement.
{"step": "C2H2* + O* → CHC* + OH*", "face": "Ru(10-15)", "about": "Part of a network of reactions for the thermal atomic layer deposition of Ru on itself. The slab was cut from the crystal at rev-vdW-DF2's lattice (a = 2.711, c = 4.276 Å), and is 7.2 Å thick, with its lowest 50% of atoms held. It has narrow (0001) terraces, between steps of both close-packed sorts. In rev-vdW-DF2's tests of this slab with Cl, CO and an adatom, a finer k-mesh than the energies' moved an energy of adsorption by up to 0.01 eV (0.6%), a wider cell (where the site was the same) by 0.01 eV (0.6%), and more held layers by 0.13 eV (7.0%), where the percentages are of those energies' mean size.", "method": "Plane-wave PAW DFT in our DFT code. rev-vdW-DF2 made the structures and vibrations, from starts that learned potentials proposed, and r²SCAN+rVV10, optB88-vdW and RPBE are single points on those structures. optB88-vdW is close kin to rev-vdW-DF2, so their agreement shows little, and RPBE has no dispersion, so it binds large fragments too weakly. A star marks what is adsorbed. Each fragment is alone in its cell on a clean face, where a film that grows is crowded and rough. Energies are electronic, with no zero-point energy unless they say so. The slab is Ru80, with its lowest 40 atoms held, in a cell of 1.35 nm² by 22.5 Å, with a dipole correction. Its k-mesh is 2×2 shifted for structures and 3×3 for energies, which are extrapolated from a Gaussian smearing of 0.2 eV. Each energy had a search for lower electronic states. rev-vdW-DF2's also tested for a magnet, and the other methods have spin only where it found one. Wavenumbers are with the slab held still, so by the reduced mass the stretch of a bond to one of its atoms is too low, by up to about half where that atom is much the lighter. Reactants and products are each at their lowest found, and apart, from runs that aren't among those timed here. Atoms count as bonded within 1.22 times the sum of their covalent radii plus 0.1 Å, and hollows of different stacking aren't told apart.", "search": "The learned potential PET-MAD began 18 scans and 40 guesses with the bonds half made, and refined the lowest, which it also tried at 24 other places. Another learned potential climbed from 32 copies of the lowest tops. DFT tried 4 of the lowest paths, and a lower one may exist. Moves between sites and conformers are taken to be faster than the step. One calculator jumped between all these structures, which is the likely cause of any warning on its trajectory's energy.", "known_errors": ["Against 15 barriers of small molecules on Ru, Rh, Ir and NiAl, derived from measurements (three are those of functionals that match molecular beams, one of them RPBE), the mean absolute error was 0.41 eV (46% of the mean size) in rev-vdW-DF2, 0.50 (55%) in r²SCAN+rVV10, 0.35 (39%) in optB88-vdW and 0.16 (18%) in RPBE. On average rev-vdW-DF2 put the 7 from the gas 0.56 eV (77%) too low, the 5 splittings on the surface 0.29 eV (31%) too low and the 3 recombinations 0.28 eV (22%) too high. In rev-vdW-DF2, 29 differences between them of over 0.2 eV (0.87 on average) were 58% off, and 86% had the right sign. So rev-vdW-DF2 missed our pass mark (0.2 eV and 25%, with differences under 50% off and 85% right in sign). RPBE met it. Trends between faces are barely tested. No measured case had a halogen, a precursor or a large ligand, or was on Mo or a silicide.", "A random 162 steps were searched again on PET-MAD alone, about three times as hard and from another seed. In rev-vdW-DF2 its top was over 0.1 eV lower (about 14% of a typical barrier) in 24, and that much higher in 11. Only 10 of the lower ones were converged saddles that lead to the products, and those were at most 0.5 eV lower.", "As a test of the program alone, VASP made r²SCAN+rVV10 single points on the same structures for 1099 steps of smaller fragments without spin. Its barriers differed from our DFT code's by a mean 0.004 eV (0.6% of their mean size), and by at most 0.03."], "outcome": "The top is a saddle that was converged on DFT's forces, with a negative curvature along its mode. DFT relaxations from its two sides gave the structures before and after it. Those could stop at 0.05 eV/Å, so either may be a shelf and no true minimum.", "top_above_the_reactants_eV": {"rev-vdW-DF2": 1.55, "r²SCAN+rVV10": 1.61, "optB88-vdW": 1.58, "RPBE": 1.64, "range": "0.09 eV, 6% of their mean size (0.06 eV without RPBE)"}, "reaction_energy_eV": {"rev-vdW-DF2": -0.14, "r²SCAN+rVV10": -0.14, "optB88-vdW": -0.17, "RPBE": -0.21, "range": "0.07 eV, 42% of their mean size (0.03 eV without RPBE)", "signs": "agree"}, "rates": {"about": "By transition-state theory, at kT/h over the highest in free energy of the top and the two sides, with no tunnelling, diffusion or count of equivalent paths. Where two fragments meet, a constant is per site, and is to be multiplied by both coverages. The adsorbate's atoms vibrate harmonically on a rigid slab, with imaginary modes and those under 50 cm⁻¹ raised to that, which understates the entropy of what is loosely bound.", "°C": [200, 300, 400], "forward": {"rev-vdW-DF2_zero_point_change_to_the_top_eV": -0.08, "rev-vdW-DF2_prefactor_over_the_top_at_300_°C_per_s": "6.3e+12", "log10_rate_constant_per_s": {"rev-vdW-DF2": [-2.8, -0.1, 1.9], "r²SCAN+rVV10": [-3.5, -0.6, 1.4], "optB88-vdW": [-3.2, -0.4, 1.6], "RPBE": [-3.8, -0.9, 1.2], "range": [1.0, 0.8, 0.7], "range_without_RPBE": [0.7, 0.5, 0.5]}}, "backward": {"rev-vdW-DF2_zero_point_change_to_the_top_eV": -0.12, "rev-vdW-DF2_prefactor_over_the_top_at_300_°C_per_s": "2.1e+12", "log10_rate_constant_per_s": {"rev-vdW-DF2": [-4.3, -1.4, 0.6], "r²SCAN+rVV10": [-5.1, -2.0, 0.1], "optB88-vdW": [-5.1, -2.0, 0.1], "RPBE": [-6.2, -3.0, -0.7], "range": [1.9, 1.6, 1.3], "range_without_RPBE": [0.8, 0.6, 0.5]}}}, "in_rev-vdW-DF2": {"apart": {"C2H2*": "C to 2 Ru; C to 3 Ru; H to 1 Ru", "O*": "O to 2 Ru", "CHC*": "C to 3 Ru; C to 2 Ru", "OH*": "O to 2 Ru"}, "along_the_path": {"before": {"eV_against_the_top_on_the_structures_mesh": -0.8, "parting_C1–H2_Å": 1.09, "forming_H2–O5_Å": 2.05, "bonded": "C to 3 Ru (×2); O to 2 Ru"}, "top": {"eV_against_the_top_on_the_structures_mesh": 0.0, "parting_C1–H2_Å": 1.42, "forming_H2–O5_Å": 1.2, "bonded": "C to 3 Ru (×2); O to 2 Ru"}, "after": {"eV_against_the_top_on_the_structures_mesh": -0.45, "parting_C1–H2_Å": 2.7, "forming_H2–O5_Å": 0.98, "bonded": "C to 3 Ru (×2); O to 2 Ru"}}, "at_the_top": {"bonds_to_the_slab_Å": {"C1–Ru(s)": [2.09, 2.09, 2.13], "C3–Ru(s)": [2.11, 2.25, 2.26], "O5–Ru(s)": [2.0, 2.0]}, "own_bonds_Å": {"C1–C3": 1.41, "C3–H4": 1.1, "H2–O5": 1.2}, "bader_charge_e": -1.38, "bader_charges_e": {"C1": -0.61, "H2": 0.44, "C3": -0.36, "H4": 0.08, "O5": -0.94}, "work_function_eV": {"clean": 4.87, "with_it": 4.88}, "d_band_centre_of_the_bonded_atoms_when_clean_eV": -1.46, "largest_move_of_a_slab_atom_Å": 0.14, "wavenumbers_cm-1": "1449i 240 251 329 332 398 467 487 590 747 950 1100 1149 1232 2978", "structure_Å": "C1 0.00 0.00 0.21; H2 1.16 0.13 1.01; C3 -1.25 -0.13 0.86; H4 -1.33 -0.14 1.96; O5 2.30 0.25 1.33; Ru(s) 1.20 0.13 -1.55; Ru(s) -0.89 -1.57 -0.85; Ru(s) -1.21 1.34 -0.85; Ru(s) -3.10 -0.34 -0.14; Ru(s) 2.95 -1.16 0.07; Ru(s) 2.63 1.77 0.07"}}, "run_times": ["a search for a fragment's poses with the learned potential PET-MAD (84 atoms): 162 s on 16 vCPUs (AMD EPYC).", "a search for a step's saddles with the learned potential PET-MAD (85 atoms): 1,171 s on 16 vCPUs (AMD EPYC).", "rev-vdW-DF2 search for a saddle and its ends in our DFT code, with the learned potential PET-MAD choosing the steps, 2 runs (85 atoms): 849 to 2,116 s each on 16 vCPUs (AMD EPYC, Intel Xeon).", "rev-vdW-DF2 relaxation of a slab in our DFT code (80 atoms): 45 s on 16 vCPUs (AMD EPYC).", "rev-vdW-DF2 single point on a slab in our DFT code, with a search for lower electronic states, 3 runs (80 to 85 atoms): 29 to 412 s each on 16 vCPUs (AMD EPYC).", "r²SCAN+rVV10 single point on a slab in our DFT code, with a search for lower electronic states, 2 runs (80 to 85 atoms): 156 to 211 s each on 16 vCPUs (AMD EPYC).", "optB88-vdW single point on a slab in our DFT code, with a search for lower electronic states, 2 runs (80 to 85 atoms): 54 to 321 s each on 16 vCPUs (AMD EPYC, Intel Xeon).", "RPBE single point on a slab in our DFT code, with a search for lower electronic states, 2 runs (80 to 85 atoms): 37 to 151 s each on 16 vCPUs (AMD EPYC, Intel Xeon).", "searches for saddles and their ends with a learned potential, and not DFT (85 atoms): 20 s on one shared H100.", "rev-vdW-DF2 force constants of an adsorbate by finite differences in our DFT code (85 atoms): 701 s on 16 vCPUs (AMD EPYC)."]}